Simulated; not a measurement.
{"formula": "Ca4PNSe", "space_group": "Cmcm", "property": "Seebeck coefficient against doping and temperature", "of": {"carriers": "electrons"}, "method": {"name": "Boltzmann equation at a constant relaxation time, on HSE06's bands with spin–orbit coupling, as our own script fitted them to its levels and r²SCAN's", "program": "The DFT code and BoltzTraP2 26.3.1", "known_error": "In our only tests with gaps over 1 eV in r²SCAN, on three oxides and TiCoSb, whose gaps reach 2.2 eV, it fell short of all 14 measured coefficients, typically by a third."}, "notes": ["BoltzTraP2 interpolated the bands from 160 k-points that symmetry leaves distinct, and misses further points near the edges by about 1 meV.", "Each mass is that of one parabolic band with as many electrons and the same conductivity or Seebeck coefficient.", "The values without an axis are for grains of all orientations side by side.", "While one sign of carrier conducts, the coefficient depends on how the relaxation time changes with energy, and not on its length. The second set of values has scattering in proportion to the density of states, which in doped crystals missed measurements by more, nearly always falling short, and sometimes had the wrong sign.", "Doping only moves the Fermi level in the static crystal's bands, which is crude at 10²¹ per cm³. Phonon drag and polarons are left out, and whether the crystal can be so doped or so heated isn't calculated.", "The remaining notes are on the crystal's structure and ground state.", "The gap in r²SCAN is typically 20 to 30% too narrow, by our tests."], "caution": "Some of these results are doubtful; see the notes after them.", "structure": {"cell": {"a": 6.533, "b": 14.912, "c": 6.539}, "sites": [["Ca", "4c", 0, 0.0811, 0.25], ["Ca", "4c", 0, 0.4107, 0.25], ["Ca", "8d", 0.25, 0.25, 0], ["P", "4c", 0, 0.8876, 0.25], ["N", "4c", 0, 0.2516, 0.25], ["Se", "4c", 0, 0.6082, 0.25]], "relaxed_in": "r²SCAN", "starting_structure": "a calculated one from the Alexandria database"}, "values": {"net_doping_per_cm3": [1e+18, 1e+19, 1e+20, 1e+21], "seebeck_coefficient_microvolt_per_K": {"300 K": [-386, -197, -63, null], "600 K": [-478, -283, -114, null], "900 K": [-533, -337, -156, null]}, "seebeck_coefficient_with_scattering_by_density_of_states_microvolt_per_K": {"300 K": [-334, -152, -38, null], "600 K": [-425, -232, -72, null], "900 K": [-475, -280, -101, null]}, "seebeck_coefficient_by_axis_microvolt_per_K": {"a": {"300 K": [-386, -197, -63, null], "600 K": [-478, -283, -113, null], "900 K": [-534, -337, -158, null]}, "b": {"300 K": [-388, -200, -64, null], "600 K": [-480, -286, -111, null], "900 K": [-529, -332, -145, null]}, "c": {"300 K": [-385, -196, -63, null], "600 K": [-478, -283, -115, null], "900 K": [-535, -338, -159, null]}}, "conductivity_over_relaxation_time_1e18_per_ohm_m_s": {"300 K": [0.071, 0.7, 6.4, null], "600 K": [0.067, 0.66, 6.2, null], "900 K": [0.062, 0.62, 5.8, null]}, "conductivity_over_relaxation_time_by_axis_1e18_per_ohm_m_s": {"a": {"300 K": [0.093, 0.91, 8.3, null], "600 K": [0.086, 0.86, 7.9, null], "900 K": [0.081, 0.8, 7.5, null]}, "b": {"300 K": [0.028, 0.28, 2.7, null], "600 K": [0.027, 0.27, 2.6, null], "900 K": [0.025, 0.25, 2.3, null]}, "c": {"300 K": [0.093, 0.91, 8.2, null], "600 K": [0.086, 0.86, 8.0, null], "900 K": [0.081, 0.8, 7.5, null]}}, "undoped_seebeck_coefficient_microvolt_per_K": {"900 K": -210}, "undoped_seebeck_coefficient_with_scattering_by_density_of_states_microvolt_per_K": {"900 K": -654}, "undoped_seebeck_coefficient_by_axis_microvolt_per_K": {"a": {"900 K": -251}, "b": {"900 K": -27}, "c": {"900 K": -237}}, "undoped_conductivity_over_relaxation_time_1e18_per_ohm_m_s": {"900 K": 0.00013}, "undoped_conductivity_over_relaxation_time_by_axis_1e18_per_ohm_m_s": {"a": {"900 K": 0.00017}, "b": {"900 K": 6.3e-05}, "c": {"900 K": 0.00017}}, "undoped_carriers_of_each_sign_per_cm3": {"900 K": 1300000000000000.0}, "fermi_level_above_the_conduction_band_bottom_eV": {"300 K": [-0.05, 0.02, 0.17, null], "600 K": [-0.16, -0.03, 0.15, null], "900 K": [-0.29, -0.1, 0.12, null]}, "conductivity_mass_in_electron_masses": {"300 K": [0.4, 0.4, 0.44, null], "600 K": [0.42, 0.43, 0.46, null], "900 K": [0.45, 0.46, 0.49, null]}, "seebeck_mass_in_electron_masses": {"300 K": [0.43, 0.43, 0.46, null], "600 K": [0.44, 0.45, 0.45, null], "900 K": [0.45, 0.46, 0.47, null]}, "highest_power_factor_over_relaxation_time_1e10_W_per_m_K2_s": {"300 K": 3.0, "600 K": 8.2, "900 K": 17}, "doping_at_that_power_factor_per_cm3": {"300 K": 3e+19, "600 K": 7e+19, "900 K": 8e+20}, "seebeck_coefficient_at_that_power_factor_microvolt_per_K": {"300 K": -132, "600 K": -141, "900 K": -73}, "with_a_coefficient_of_at_least_100_microvolt_per_K": {"highest_power_factor_over_relaxation_time_1e10_W_per_m_K2_s": {"900 K": 14}, "doping_at_that_power_factor_per_cm3": {"900 K": 1e+20}, "seebeck_coefficient_at_that_power_factor_microvolt_per_K": {"900 K": -144}}, "gap_of_these_bands_eV": 1.68}, "ground_state": {"method": "r²SCAN", "program": "dft", "energy_above_hull_meV_per_atom": 35, "magnetic_order": "none"}, "notes_on_the_results": {"notes": ["The bands are r²SCAN's, corrected by a fit to HSE06's own levels at 50 k-points. Near the edges the fit misses a point that is left out of it by about 8 meV, on average.", "The bands have a gap of 1.68 eV, against a gap of 1.14 eV in r²SCAN with spin–orbit coupling.", "Within 0.3 eV of their bottom, the conduction bands have minima at the zone-boundary point k = (0, 1, 0) (one valley). Here k is in the reciprocal axes of the conventional cell. Valleys with a barrier of under 15 meV between them count as one.", "The undoped values hang on the gap, and the coefficient above all on the assumption that electrons and holes have the same relaxation time. At 900 K they hold only for a perfect crystal, since a real one's defects can outnumber so few carriers. At 900 K the coefficient can be tens of μV/K off, since the sums count no state over 18 kT from the Fermi level. At 300 and 600 K the gap is too wide for the sums to give them.", "A null Seebeck coefficient at one doping is where the Fermi level would lie over 0.5 eV beyond the gap, which wasn't calculated.", "The highest power factor is sought among the dopings of 10¹⁷ to 10²¹ per cm³ that give the coefficient the carriers' own sign, and leave the Fermi level within 0.5 eV of the gap. At 900 K it is still rising at one of those limits. At 900 K its coefficient is under 100 μV/K in size, so the carriers' own conduction of heat would leave a poor thermoelectric."]}, "run_times": {"this_property": ["r²SCAN+SOC single point with band energies, 6 runs (14 atoms, 36 k-points): from 8 s (bands at 4 k-points) to 45 s (bands at 87 k-points) on 16 vCPUs (AMD EPYC), summing to 2.2 min.", "Gaussian-process model of a hybrid's correction to the bands, 4 runs: 1 to 2 s each on 4 vCPUs (AMD EPYC), summing to 5 s.", "HSE06+SOC single point with band energies, 6 runs (14 atoms, 3×3×3 k-mesh, light settings): from 59 s (bands at 9 k-points) to 2.9 min (bands at 6 k-points) on 32 vCPUs, summing to 12 min.", "BoltzTraP2, band interpolation and Boltzmann transport (14 atoms, 9 bands, 160 irreducible k-points): 4 s on 4 vCPUs (AMD EPYC).", "BoltzTraP2, band interpolation and search for valleys (14 atoms, 9 bands, 160 irreducible k-points): 2 s on 4 vCPUs (AMD EPYC).", "Together these used 7.1 vCPU-hours."]}}